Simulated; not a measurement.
{"formula": "KGeH3", "space_group": "P2_1/m", "property": "point defect", "of": {"defect": "Ga on Ge's site"}, "method": {"name": "HSE06 supercell at one k-point, with the atoms held where r²SCAN left them after a search in PBEsol, and corrected for its size", "program": "VASP 6.6.1, with our DFT code for the band gap and the permittivities, and pydefect 0.10.1 for the correction"}, "notes": ["Charges from +1 to −1 were calculated, in a supercell of 60 atoms whose images lie 10.7 Å apart. There, at one mean-value k-point, away from Γ, VASP relaxed nine defect structures with PBEsol, and then, with r²SCAN, the best at each charge that the defect held. A relaxation stops, often at its first step in the second functional, once it is predicted to gain under 4 meV more in the first or 8 meV in the second, and that gain is counted. One that runs out of steps may have up to 50 meV left. The size correction (after Kumagai and Oba) uses a static permittivity of 5.8 to 7.5 by axis.", "Only the nearest neighbours are listed, so longer bonds may be left out.", "The remaining notes are on the crystal's structure and ground state.", "The gap in r²SCAN is typically 20 to 30% too narrow, by our tests."], "caution": "Some of these results are doubtful; see the notes after them.", "structure": {"cell": {"a": 4.789, "b": 5.369, "c": 6.956, "beta": 110.13}, "sites": [["K", "2e", 0.1412, 0.25, 0.2529], ["Ge", "2e", 0.3817, 0.25, 0.8195], ["H", "2e", 0.7221, 0.25, 0.8363], ["H", "4f", 0.3018, 0.0346, 0.649]], "relaxed_in": "r²SCAN", "starting_structure": "a calculated one, made by putting other elements into a structure from the Materials Project or the Crystallography Open Database and relaxing it with the learned potential PET-OMat"}, "values": {"host_band_gap_eV": 3.11, "stable_charges": [1, -1], "transition_levels": [{"charges": "+1/-1", "above_valence_band_eV": 2.07, "below_conduction_band_eV": 1.04}]}, "ground_state": {"method": "r²SCAN", "program": "our DFT code", "energy_above_hull_meV_per_atom": 0, "magnetic_order": "none"}, "notes_on_the_results": {"notes": ["VASP then ran HSE06 on three of the defect's structures and on the perfect cell, with the atoms held. Those are the states that were stable in r²SCAN or might become so, and the hybrid hasn't tested any other charge. The valence-band top is the perfect cell's highest level, moved by r²SCAN's step from its k-point to the true top, and the gap of 3.1 eV is HSE06's by our DFT code.", "As the Fermi level rises through the gap, the defect's charge goes from +1 to −1. (+1/−1) lies 2.07 eV above the valence-band top and 1.04 eV below the conduction-band bottom. It takes more than one electron at once (negative U), and there the charge 0 lies 0.14 eV higher.", "Counting from the valence-band top, the study from r²SCAN's energies, in the same gap, has (+1/−1) at 1.93 eV.", "At a charge of −1, it has 3 H at 1.71 Å, where Ge had 3 H at 1.60 Å. At a charge of +1, it has 3 H at 1.58 Å, where Ge had 3 H at 1.60 Å, and lies 0.6 Å off the site, and 2 H atoms have moved 1.7 to 1.8 Å off their sites.", "At a charge of −1 at least one starting structure didn't settle, or rearranged the whole cell, and is left out.", "HSE06 often makes so wide a gap too narrow, by a few tenths of an eV or, in the widest, by over 2 eV, so levels may lie further from one edge or both than is given, and one just inside the true gap may be missed.", "Another form of this crystal is 3 meV per atom lower, so this one may be unstable to a distortion that this supercell can't hold."], "on_the_method": {"known_error": "Twenty donors' levels were 0.13 eV from measured ones on average, but the eight deeper than 0.1 eV were 0.3 off and the worst 1.2."}}, "run_times": {"this_property": ["Our DFT code, r²SCAN single point, 2 runs (10 atoms): 7 s (60 k-points) and 13 s (216 k-points) on 4 vCPUs (Intel Xeon).", "Our DFT code, HSE06 single point (10 atoms, 60 k-points): 35 s on 16 vCPUs (Intel Xeon).", "Our DFT code, r²SCAN single point with band energies (10 atoms, 126 k-points, bands at 4 k-points): 11 s on 4 vCPUs (Intel Xeon).", "Our DFT code, r²SCAN DFPT Γ-point phonons, permittivity and Born charges with their ground state (10 atoms, 90 k-points, further k-points of its own for the field's response): 31 s on 16 vCPUs (Intel Xeon).", "pydefect, finite-size charge corrections, 10 runs: 2 s each on 4 vCPUs, summing to 20 s.", "Its runs, timed or not, include those on the perfect crystal, and the semilocal search for the defect's structures."]}}